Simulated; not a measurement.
{"formula": "Sr2NiPt4Ga3", "space_group": "P-4m2", "property": "orbital make-up of the electronic states", "method": {"name": "r²SCAN, with Löwdin's projections of the states", "program": "our DFT code", "known_error": "In our tests on 61 crystals, our DFT code and VASP agreed within 0.05 eV on a centre and 1 point on a share nine times in ten, but another choice of orbitals often changes a share by 10 to 60% of itself, and typically moves a centre by 0.1 eV, or by 0.3 for an early metal's d and 0.7 for a metal's p."}, "notes": ["Our DFT code projects the states on free atoms' orbitals, made orthogonal by Löwdin's method, and our own script averages over energy, so counts and shares are approximate.", "A shell's centre is the mean energy of the middle 80% of its filled states, over all its element's atoms, and its marks are the means around their 10% and 90% points. Its count includes its share of the bonds, so a formally empty shell has one too.", "Energies are from the Fermi level, and states are counted down to −12 eV, or −17 for Ga 4s and Ga 4p. A shell may have gaps between its marks, so its centre is a mean and needn't be a level. Weight in a distant band can pull a mark far out, and the centre too.", "Densities of states are of both spins, and are converged to about 5%, except beside narrow peaks and in dips. Those at the Fermi level are averaged over about 0.1 eV, so beside a steep edge they take in its tail.", "The rest of the states lies in shells that aren't named, such as most elements' outer s, or in no orbital, as between the atoms. Most metals' empty p shells aren't projected on, so their neighbours' counts and shares take in part of that weight.", "The empty d shell of Sr is projected on for the shares, and not for the counts.", "The d shell of Sr is wide enough to take in part of the neighbours' states, so its weight at the Fermi level can be too high.", "These states are calculated without spin–orbit coupling, which would split Pt 5d."], "caution": "The crystal's structure or ground state is in some doubt; see the notes after the results.", "values": {"filled_shells": {"Ni 3d": {"electrons_per_atom": 8.9, "centre_eV": -1.41, "lower_mark_eV": -3.6, "upper_mark_eV": -0.5}, "Pt 5d": {"electrons_per_atom": 9.1, "centre_eV": -3.6, "lower_mark_eV": -5.2, "upper_mark_eV": -2.0}, "Ga 4s": {"electrons_per_atom": 1.4, "centre_eV": -6.85, "lower_mark_eV": -8.8, "upper_mark_eV": -1.6}, "Ga 4p": {"electrons_per_atom": 2.3, "centre_eV": -3.44, "lower_mark_eV": -5.8, "upper_mark_eV": -0.6}}, "states_at_the_fermi_level_per_eV_per_atom": 0.47, "mean_states_per_eV_per_atom_in_ranges_from_the_fermi_level": {"−1.5 to 0 eV": 0.74, "−0.3 to 0 eV": 0.42, "0 to 0.3 eV": 0.54, "0 to 1.5 eV": 0.49}, "shares_at_the_fermi_level_percent": {"Ni 3d": 26, "Ga 4p": 25, "Pt 5d": 20, "Sr 4d": 15, "Ga 4s": 5, "the rest": 10}, "states_at_the_fermi_level_per_eV_per_atom_of_its_element": {"Sr 4d": 0.34, "Ni 3d": 1.22, "Pt 5d": 0.23, "Ga 4s": 0.073, "Ga 4p": 0.39}}, "structure": {"cell": {"a": 4.214, "c": 10.698}, "sites": [["Sr", "2g", 0, 0.5, 0.2425], ["Ni", "1a", 0, 0, 0], ["Pt", "1c", 0.5, 0.5, 0.5], ["Pt", "1d", 0, 0, 0.5], ["Pt", "2g", 0, 0.5, 0.8677], ["Ga", "1b", 0.5, 0.5, 0], ["Ga", "2g", 0, 0.5, 0.6335]], "relaxed_in": "r²SCAN", "starting_structure": "a calculated one from the Alexandria database"}, "ground_state": {"method": "r²SCAN", "program": "our DFT code", "energy_above_hull_meV_per_atom": 54, "magnetic_order": "ferromagnetic", "kind_of_order_is_decided_in_this_method": false}, "notes_on_the_results": {"notes": ["Within 1.5 eV of the Fermi level the density of states, per eV and atom and averaged over about 0.1 eV, is highest (1.01) at −1.25 eV. Within 1.5 eV of the Fermi level it is lowest (0.41) at −0.15 eV.", "The remaining notes are on the crystal's structure and ground state.", "The magnetic order is undecided, since the lowest states are too close to rank with confidence. DFT often gives a metal weak moments that the real one lacks, so this one's may not be real."]}, "run_times": {"this_property": ["Our DFT code, r²SCAN single point with density of states, 2 runs (10 atoms, 324 k-points, 1,536-point k-mesh for the density of states, spin-polarised): 92 to 98 s each on 16 vCPUs (AMD EPYC).", "Of these, the runs added for the analysis of the shells (methods run: r²SCAN) used 26 vCPU-minutes.", "Of these, the runs added for the analysis of the Fermi level (methods run: r²SCAN) used 25 vCPU-minutes.", "A calculation may also rest on runs that weren't added for it."]}}